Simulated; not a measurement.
{"formula": "C12H14N8S2", "space_group": "C2/c", "property": "relaxed structure and formation energy", "method": {"name": "r²SCAN+rVV10", "program": "dft", "known_error": "On molecular and organic crystals with hydrogen in our tests, none with a Hubbard U, it put 14 formation energies 0.1 eV per atom below their measured enthalpies, and made volumes 5% too small, on average. Its competing phases and elements may have used any of our builds. Put on one zero, their energies agreed within 0.13 meV per atom in nine of ten, but about one magnetic run in fifty ended in another state."}, "notes": ["A learned potential took the relaxation's first steps, and DFT finished it. No distortion of lower symmetry was looked for, except any that an order of spins or orbitals brings, so the crystal may be unstable against one.", "The hull is built from a list of measured and predicted phases of these elements, in the same method. Most of those were relaxed by a learned potential and then loosely by DFT, which in a few left the potential's cell as it was.", "The formation energy leaves out zero-point energy, which matters with so much hydrogen.", "The cohesive energy is relative to free atoms, and not to free molecules.", "An organic compound can lie far above the hull and still keep, since its bonds change only over high barriers.", "The groups are judged by their atoms' distances, and leave out bonds to metals.", "A label such as C1 counts that element's sites, in the structure's order.", "The formation energy is relative to graphite, H₂ molecules, N₂ molecules and orthorhombic S₈.", "Our list of phases has no other structure of this formula, so none was compared.", "In a crystal of molecules, the gap in r²SCAN+rVV10 was typically 35 to 45% narrower than by G₀W₀ in our tests."], "structure": {"cell": {"a": 17.781, "b": 7.473, "c": 13.661, "beta": 128.23}, "sites": [["C", "8f", 0.0023, 0.1065, 0.0851], ["C", "8f", 0.0798, 0.0998, 0.5382], ["C", "8f", 0.0829, -0.0066, 0.6245], ["C", "8f", 0.0891, 0.3777, 0.9647], ["C", "8f", 0.1443, 0.2902, 0.8399], ["C", "8f", 0.1715, 0.0139, 0.2573], ["H", "8f", 0.0033, 0.1883, 0.1515], ["H", "8f", 0.0227, 0.3012, 0.9147], ["H", "8f", 0.0798, 0.507, 0.9926], ["H", "8f", 0.1426, 0.1768, 0.5682], ["H", "8f", 0.1455, 0.3023, 0.0468], ["H", "8f", 0.1952, 0.1518, 0.287], ["H", "8f", 0.2296, 0.0635, 0.7722], ["N", "8f", 0.1159, 0.4091, 0.8852], ["N", "8f", 0.1232, 0.4255, 0.3524], ["N", "8f", 0.1531, 0.4464, 0.2879], ["N", "8f", 0.1675, 0.3794, 0.7778], ["S", "8f", 0.1507, 0.0628, 0.8659]], "relaxed_in": "r²SCAN+rVV10", "before_relaxation": {"source": "a measured one from the Crystallography Open Database", "space_group": "C2/c", "cell": {"a": 18.464, "b": 7.639, "c": 13.625, "beta": 127}, "sites": [["C", "8f", 0.0054, 0.1013, 0.0883], ["C", "8f", 0.0735, 0.1014, 0.5317], ["C", "8f", 0.0796, 0.0003, 0.6211], ["C", "8f", 0.088, 0.3838, 0.9606], ["C", "8f", 0.1456, 0.2996, 0.8393], ["C", "8f", 0.166, 0.0016, 0.2509], ["H", "8f", 0.0087, 0.1696, 0.1474], ["H", "8f", 0.0387, 0.3017, 0.9203], ["H", "8f", 0.0683, 0.4921, 0.9731], ["H", "8f", 0.1225, 0.1697, 0.5523], ["H", "8f", 0.1375, 0.3371, 0.0385], ["H", "8f", 0.1894, 0.1202, 0.2718], ["H", "8f", 0.2107, 0.0712, 0.7549], ["N", "8f", 0.1176, 0.4145, 0.8847], ["N", "8f", 0.1255, 0.4231, 0.3536], ["N", "8f", 0.1559, 0.442, 0.2902], ["N", "8f", 0.1691, 0.3872, 0.7788], ["S", "8f", 0.151, 0.0761, 0.8639]]}}, "values": {"formation_energy_eV_per_atom": 0.063, "energy_above_hull_meV_per_atom": 277, "cohesive_energy_eV_per_atom": 4.65, "band_gap_eV": 3.9, "gap_is_direct": true, "least_direct_gap_eV": 3.9, "density_g_per_cm3": 1.56, "volume_Å3_per_atom": 9.9, "magnetic_order": "none", "covalent_groups_of_non_metals_per_formula_unit": {"C12H14N8S2": 1}, "dimensions_of_bonding": 0, "is_polar": false, "nearest_neighbours_Å": {"C–H": 1.08, "N–N": 1.29, "C–N": 1.33, "C–C": 1.39, "C–S": 1.72}, "neighbours": {"C1 and C2": "1 H at 1.08 to 1.09 Å and 2 C at 1.39 to 1.40 Å (C–C–C 120 to 121°)", "C3": "3 C (2 at 1.40 and 1 at 1.50 Å)", "C4": "3 H at 1.09 Å and 1 N at 1.45 Å", "C5": "2 N at 1.33 and 1.35 Å (108° apart) and 1 S at 1.72 Å", "C6": "2 H at 1.09 Å (109° apart), 1 C at 1.50 Å and 1 S at 1.83 Å (C–C–S 112°)", "H1, H2, H3, H4, H5, H6 and H7": "1 C at 1.08 to 1.09 Å", "N1": "2 C at 1.35 and 1.45 Å and 1 N at 1.35 Å", "N2 and N3": "2 N at 1.29 to 1.35 Å (106 to 112° apart)", "N4": "1 C at 1.33 Å and 1 N at 1.35 Å (C–N–N 105°)", "S": "2 C at 1.72 and 1.83 Å (99° apart)"}, "lowest_mixture_of_other_formulas": [{"formula": "C3H6N6", "space_group": "P2_1/c", "share_of_atoms": 0.417, "formation_energy_eV_per_atom": -0.23}, {"formula": "C", "share_of_atoms": 0.25}, {"formula": "(NH4)2S", "space_group": "Fm-3m", "share_of_atoms": 0.229, "formation_energy_eV_per_atom": -0.377, "structure_is_from": "OQMD"}, {"formula": "(NH4)2S5", "space_group": "P2_1/c", "share_of_atoms": 0.104, "formation_energy_eV_per_atom": -0.3, "structure_is_from": "the Materials Project"}], "energy_above_that_mixture_meV_per_atom": 277}, "measured": ["Measured at an unlisted temperature: a = 18.464 Å, b = 7.639 Å, c = 13.625 Å and β = 127.00° (He et al., Acta Crystallographica E, 2011; COD 2232221). The relaxed volume is 7.1% smaller. In the measured cell, the relaxed fractional coordinates put every atom but H within 0.13 Å of its measured place, and every H within 0.31 Å. A measured place of H is often rough, above all where it was found with X-rays, which hardly see H and put it too near the atom that it is bonded to."], "notes_on_the_results": {"notes": ["Its volume ends 7% smaller than in the measured structure from which it began. The calculation leaves out thermal and zero-point expansion.", "The strongest bonds, judged by their lengths, form separate C₁₂H₁₄N₈S₂ groups, and the shortest contact between those is H–H at 2.29 Å. Between atoms other than H it is C–N at 3.28 Å.", "No moments survive from a start with parallel spins.", "The band gap is direct, at the zone-boundary point k = (0.5, 0.5, 0). Here k is in the reciprocal axes of the conventional cell."]}, "run_times": {"relaxation_and_ground_state": ["The learned potential PET-MAD, first guess at the structure, which DFT may not use (72 atoms): 38 s on 4 vCPUs (AMD EPYC).", "r²SCAN+rVV10 single point (72 atoms, 12 k-points, spin-polarised): 12 s on 16 vCPUs (AMD EPYC).", "r²SCAN+rVV10 relaxation, 3 runs (72 atoms): from 11 s (18 k-points, 2 steps) to 53 s (12 k-points, 18 steps) on 16 vCPUs, summing to 81 s.", "r²SCAN+rVV10 single point with band energies, 2 runs (72 atoms, 18 k-points): 34 s (bands at 24 k-points) and 64 s (bands at 51 k-points) on 16 vCPUs (Intel Xeon).", "Together these used 53 vCPU-minutes."]}}